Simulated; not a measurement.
{"formula": "BaBi2US6", "space_group": "R-3", "property": "refractive index and optical absorption", "method": {"name": "r²SCAN+rVV10 by independent particles, moved to HSE06's gap, without excitons, local fields, phonons or spin–orbit coupling", "program": "dft", "known_error": "We have no test on magnets, and in our tests on 54 other crystals with direct gaps over 1.2 eV, it missed the refractive index measured below the gap by 3% on average."}, "notes": ["Spin–orbit coupling, which is left out, splits a partly filled f shell, and may change the gap and this spectrum markedly.", "The onsets share the error of HSE06's gap. We have no test on such magnets, and in our tests on four magnetic dioxides of actinides HSE06 missed the measured gap by 0.3 eV on average.", "Coordinates of k are in the reciprocal axes of the conventional cell.", "The remaining notes are on the crystal's structure and ground state.", "A partly filled 5f shell has several states in r²SCAN, and a calculation can end in one that is up to 0.1 eV per atom above the lowest, with another gap and another ranking of the magnetic orders.", "The ground state's moments on uranium are the spins alone, without the orbital moments that spin–orbit coupling brings. The real moments on uranium, and their order, may be quite different, or they may vanish.", "r²SCAN puts the filled 5f levels of uranium too high and the empty ones too low, so the real gap may be much wider than r²SCAN's.", "With spin–orbit coupling a gap in r²SCAN+rVV10 is usually too narrow, so it needn't be nearer the real one than the gap without.", "r²SCAN+rVV10 can choose the wrong magnetic order, or give one to a crystal that really has none."], "caution": "Some of these results are doubtful; see the notes after them.", "values": {"refractive_index_at_long_wavelengths": 2.4, "electronic_permittivity": 5.75, "refractive_index_at_589_nm": 2.54, "refractive_index_at_589_nm_by_polarisation": {"across c": 2.52, "along c": 2.58}, "birefringence_at_long_wavelengths": 0.05, "birefringence_at_589_nm": 0.078, "abbe_number": null, "onset_of_direct_absorption_at_1_per_μm_eV": 2.56, "onset_above_band_gap_eV": 0.18, "onset_of_direct_absorption_at_10_per_μm_eV": 3.74, "direct_absorption_at_589_nm_per_μm": 0, "efficiency_of_an_ideal_solar_cell_0.5_μm_thick_by_direct_absorption_percent": 8.9}, "structure": {"cell": {"a": 7.489, "c": 19.412}, "sites": [["Ba", "3a", 0, 0, 0], ["Bi", "6c", 0, 0, 0.3184], ["U", "3b", 0, 0, 0.5], ["S", "18f", 0.0007, 0.278, 0.4101]], "relaxed_in": "r²SCAN+rVV10", "starting_structure": "a calculated one from the Alexandria database"}, "ground_state": {"method": "r²SCAN+rVV10", "program": "dft", "energy_above_hull_meV_per_atom": 132, "magnetic_order": "ferromagnetic", "kind_of_order_is_decided_in_this_method": false}, "notes_on_the_results": {"notes": ["Every transition is moved up by 1.74 eV, which makes the least direct gap 2.51 eV, as in HSE06. The band gap in HSE06 is 2.37 eV, and without phonons nothing is absorbed between the two.", "The transition across r²SCAN+rVV10's least direct gap, at the zone-boundary point k = (0, 0.5, 1), is forbidden or nearly so: its Kane energy 2|p|²/m is under 0.01 eV. The first transition at that point whose mean Kane energy is 1 eV or more lies 2.38 eV higher.", "The polarisations' onsets lie close together: their spread, from where one reaches 1 per μm to where all do, is 0.03 eV.", "Up to 10 eV, the mean ε₂, smoothed by 0.1 eV, has peaks of 0.43 at 2.7 eV, 0.58 at 3.1 eV and 13 at 5.8 eV.", "The mean index rises by 0.1791 from 656 to 486 nm, for an Abbe number of 8.6, which doesn't count, since the crystal absorbs at or near those wavelengths.", "Sunlight (AM1.5G) offers 7.9 mA/cm² above the band gap of 2.37 eV, of which a film 500 nm thick on a mirror, with no reflection at its front, absorbs 4.7 by direct transitions. With only the radiative loss of a perfect absorber with that gap, a film's efficiency would be 8.9%. That is as uncertain as the absorption near the edge.", "The shift exceeds the gap that it corrects, so the strength of the absorption near the edge is uncertain. Where that absorption is strong, the index is uncertain too, even at long wavelengths. In a magnet one shift for all transitions is crude, and those within an ion's own shell, which colour many such crystals, are missing. Its magnetic order, with its orbitals, has less symmetry than the given structure, and so adds to any difference between polarisations. Domains, or warmth, would average that part out. With Bi and uranium, spin–orbit coupling could lower the edge by anything from almost nothing to about 1.2 eV, and no value from this spectrum is corrected for that. If p, d or f levels of Bi and uranium form a band edge, spin–orbit coupling mixes them, which can brighten a weak or forbidden transition, though not one that parity forbids. r²SCAN+rVV10 misplaces the f levels of uranium, so the transitions from or to them are unreliable.", "The order of its spins splits polarisations that the given structure makes alike, so the spread of the onsets is unsure, and the birefringence may owe something to that order.", "The remaining notes are on the crystal's structure and ground state.", "A distortion to a lower symmetry strains the crystal by up to 0.9% and shifts atoms by up to 0.04 Å, which is averaged out in the structure that is given."]}, "run_times": {"this_property": ["HSE06 single point with band energies, with its SCF unconverged, 2 runs (10 atoms, 3×3×3 k-mesh, bands at 11 k-points, spin-polarised): 45 s to 1.8 min each on 16 vCPUs.", "PBEsol+U single point, 2 runs (10 atoms, 12 k-points, spin-polarised): 5 to 46 s each on 4 vCPUs (AMD EPYC).", "PBEsol+U search for the lowest filling of the orbitals (10 atoms, 12 k-points, spin-polarised, light settings): 48 s on 4 vCPUs (AMD EPYC).", "HSE06 single point with band energies (10 atoms, 3×3×3 k-mesh, bands at 11 k-points, spin-polarised): 6.9 min on 16 vCPUs (Intel Xeon).", "r²SCAN+rVV10 single point with independent-particle optics, 2 runs (10 atoms, 5×5×5 k-mesh, spin-polarised): 18 min (1 k-point for the optics, 34 empty bands) and 49 min (72 empty bands, k·p interpolation between the k-points) on 16 vCPUs (Intel Xeon).", "Together these used 21 vCPU-hours."]}}